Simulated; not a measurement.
{"formula": "ZnIBr", "space_group": "Ima2", "property": "orbital make-up of the electronic states", "method": {"name": "r²SCAN+rVV10, with Löwdin's projections of the states", "program": "our DFT code", "known_error": "In our tests on 61 crystals, our DFT code and VASP agreed within 0.05 eV on a centre and 1 point on a share nine times in ten, but another choice of orbitals often changes a share by 10 to 60% of itself, and typically moves a centre by 0.1 eV, or by 0.3 for an early metal's d and 0.7 for a metal's p."}, "notes": ["Our DFT code projects the states on free atoms' orbitals, made orthogonal by Löwdin's method, and our own script averages over energy, so counts and shares are approximate.", "A shell's centre is the mean energy of the middle 80% of its filled states, over all its element's atoms, and its marks are the means around their 10% and 90% points. Its count includes its share of the bonds, so a formally empty shell has one too.", "In our tests against measurement (in arXiv:1505.05245 and arXiv:2007.11150), r²SCAN put the d states of Zn and Cd 1.6 to 3.2 eV too high.", "Energies are from the valence-band top, and states are counted down to −17 eV. A shell may have gaps between its marks, so its centre is a mean and needn't be a level. Weight in a distant band can pull a mark far out, and the centre too.", "The shares of the highest filled and the lowest empty state are means over any states that are degenerate with them. Those within 0.3 eV can differ, since a flatter band nearby can outweigh that state.", "These states are calculated without spin–orbit coupling, which would split Br 4p and I 5p.", "The remaining notes are on the crystal's structure and ground state.", "The gap of a halide in r²SCAN+rVV10 is typically 25 to 35% too narrow, by our tests.", "With spin–orbit coupling a gap in r²SCAN+rVV10 is usually too narrow, so it needn't be nearer the real one than the gap without."], "caution": "Some of these results are doubtful; see the notes after them.", "structure": {"cell": {"a": 6.373, "b": 5.994, "c": 10.757}, "sites": [["Zn", "4a", 0, 0, 0], ["I", "4b", 0.25, 0.2476, 0.3695], ["Br", "4b", 0.25, 0.7175, 0.6219]], "relaxed_in": "r²SCAN+rVV10", "starting_structure": "a calculated one from the Alexandria database"}, "values": {"filled_shells": {"Zn 3d": {"electrons_per_atom": 10.0, "centre_eV": -5.95, "lower_mark_eV": -6.1, "upper_mark_eV": -5.6}, "I 5p": {"electrons_per_atom": 5.5, "centre_eV": -1.29, "lower_mark_eV": -3.6, "upper_mark_eV": -0.3}, "Br 4p": {"electrons_per_atom": 5.6, "centre_eV": -2.02, "lower_mark_eV": -4.3, "upper_mark_eV": -0.6}}, "shares_within_0.3_eV_of_the_valence_band_top_percent": {"I 5p": 76, "Br 4p": 21, "Zn 3d": 2, "the rest": 1}, "shares_within_0.3_eV_of_the_conduction_band_bottom_percent": {"I 5p": 17, "Br 4p": 13, "the rest": 70}, "shares_of_the_highest_filled_state_percent": {"I 5p": 72, "Br 4p": 24, "Zn 3d": 3, "the rest": 1}, "shares_of_the_lowest_empty_state_percent": {"I 5p": 17, "Br 4p": 13, "the rest": 70}}, "ground_state": {"method": "r²SCAN+rVV10", "program": "our DFT code", "energy_above_hull_meV_per_atom": 31, "magnetic_order": "none"}, "notes_on_the_results": {"notes": ["The rest of the states lies in shells that aren't named, such as most elements' outer s, or in no orbital, as between the atoms. At the conduction-band bottom it is so large that the named shells are a poor description. Most metals' empty p shells aren't projected on, so their neighbours' counts and shares take in part of that weight.", "The remaining notes are on the crystal's structure and ground state.", "The crystal's relaxation began in space group C2 with 6 atoms in the primitive cell, and ended within 0.03 Å of the higher symmetry of space group Ima2."]}, "run_times": {"this_property": ["Our DFT code, r²SCAN+rVV10 single point with density of states (6 atoms, 5×5×5 k-mesh, 11×11×11 k-mesh for the density of states): 20 s on 16 vCPUs (AMD EPYC)."]}}